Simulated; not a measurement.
{"formula": "HfV2", "space_group": "I4_122", "property": "surface energy and work function", "of": {"face": "(0 0 1)", "termination": "half a plane of V, with Hf at 0.86 Å beneath it as cut"}, "method": {"name": "r²SCAN on a slab", "program": "dft", "known_error": "In our r²SCAN tests on four faces of Fe and Ni, work functions were 0.25 to 1.0 eV too low, and Fe's mean surface energy matched measurement; other magnets' are untested."}, "notes": ["The surface stress is rough: in our test on one face of a metal, it went from 0.8 to 1.9 N/m with the mesh and the thickness.", "The moments are sizes, for each element's outermost atoms, however deep those lie. Each is within a sphere whose radius is about 0.4 of its atom's shortest bond, so a change in that bond at the face changes the value by that alone.", "The cut leaves half of one plane on each side, and a face that ends in a whole plane can have very different values.", "The cut breaks 34.3 Hf–V (2.92 to 3.18 Å), 13.7 V–V (2.52 to 2.62 Å) and 6.9 Hf–Hf (3.20 Å) bonds per nm², for the two new faces together.", "The slab is bare and stoichiometric. A learned potential (PET-OMat) chose its cut and starting positions, from which r²SCAN relaxed it. A reconstruction may have been missed, and no other thickness was tried.", "The values leave out spin–orbit coupling.", "The remaining notes are on the crystal's structure and ground state.", "A real form can lie above another if it is made at high pressure or temperature. DFT can also misrank two forms, as r²SCAN puts rutile above anatase, and hcp Co above bcc.", "r²SCAN can give a metal moments that are too large, or that the real one lacks, and can choose the wrong order."], "caution": "Some of these results are doubtful; see the notes after them.", "values": {"surface_energy_J_per_m2": 2.09, "work_function_eV": 3.71, "tensile_surface_stress_averaged_over_directions_N_per_m": 2.1, "outer_atoms_move_out_from_slab_middle_A": {"V": -0.15}, "moment_within_spheres_of_topmost_atoms_μB": {"V": 1.97}, "their_moment_within_spheres_in_the_crystal_μB": {"V": 1.07}}, "structure": {"cell": {"a": 5.402, "c": 6.893}, "sites": [["Hf", "4a", 0, 0, 0], ["V", "8f", 0.5085, 0.25, 0.125]], "relaxed_in": "r²SCAN", "starting_structure": "a measured one from the Crystallography Open Database", "slab": {"atoms": 48, "thickness_A": 13.8, "surface_cell": {"a": 5.4, "b": 10.8, "gamma": 90.0}}}, "ground_state": {"method": "r²SCAN", "program": "dft", "energy_above_hull_meV_per_atom": 29, "magnetic_order": "antiferromagnetic"}, "notes_on_the_results": {"notes": ["The slab was started in the crystal's magnetic order, and no other was tried, but the spins of some V atoms near a face turned over.", "Another cut of this face gives 2.19 J/m², as the mean of its two sides.", "The remaining notes are on the crystal's structure and ground state.", "The crystal's structure is within 0.1 Å of space group I4_1/amd.", "The crystal's relaxation began in space group Fd-3m with 6 atoms in the primitive cell, and didn't keep that symmetry.", "Another structure of this formula, one built by analogy with a form of ZrV₂, in space group P6_3/mmc, lies 8 meV per atom below the crystal.", "Against the structure on which the magnetic orders were first compared, the lowest one's relaxation strains the crystal by up to 6.9% and shifts atoms by up to 0.04 Å."]}, "run_times": {"this_property": ["The learned potential PET-OMat, first guess at the structure, which DFT may not use (12 atoms): 10 s on 4 vCPUs (AMD EPYC).", "The learned potential PET-OMat, screening and relaxations of candidate slabs, 4 runs (at most 96 atoms): from 51 s (1 face) to 3.4 min (12 faces) on 16 vCPUs (AMD EPYC), summing to 7.2 min.", "r²SCAN relaxation in a fixed cell, 5 runs (spin-polarised, cell with vacuum): from 3.8 min (24 atoms, 49 k-points, 5 steps) to 39 min (72 atoms, 15 k-points, 16 steps) on 16 vCPUs (AMD EPYC), summing to 71 min.", "r²SCAN single point, 10 runs (spin-polarised): from 47 s (12 atoms, 10×10×10 k-mesh) to 12 min (72 atoms, 32 k-points, cell with vacuum) on 16 vCPUs (AMD EPYC), summing to 42 min.", "Together these used 32 vCPU-hours.", "These runs were for 5 cuts of its faces together."]}}